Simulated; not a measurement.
{"formula": "BaGeO3", "space_group": "C2/c", "property": "point defect", "of": {"defect": "interstitial H"}, "method": {"name": "DD-RSH-CAM supercell at one k-point, with the atoms held where r²SCAN left them after a search in PBEsol, and corrected for its size", "program": "VASP 6.6.1, with our DFT code for the band gap and the permittivities, and pydefect 0.10.1 for the correction", "known_error": "Hydrogen's levels were 0.13 eV from measured ones on average in eight semiconductors, though in wide gaps it came out deep where a shallow state is also seen."}, "notes": ["Charges from +1 to −1 were calculated, in a supercell of 90 atoms whose images lie 11.7 Å apart. There, at one mean-value k-point, away from Γ, VASP relaxed eleven defect structures with PBEsol, and then, with r²SCAN, the best at each charge that the defect held. A relaxation stops, often at its first step in the second functional, once it is predicted to gain under 4 meV more in the first or 8 meV in the second, and that gain is counted. One that runs out of steps may have up to 50 meV left. The size correction (after Kumagai and Oba) uses a static permittivity of 7.2 to 8.8 by axis.", "VASP then ran DD-RSH-CAM on four of the defect's structures and on the perfect cell, with the atoms held. Those are the states that were stable in r²SCAN or might become so, and the hybrid hasn't tested any other charge. The valence-band top is the perfect cell's highest level, moved by r²SCAN's step from its k-point to the true top, and the gap of 7.7 eV is DD-RSH-CAM's by our DFT code. DD-RSH-CAM's share of exact exchange falls from 100% at short range to 34% at long range, which is the inverse of the crystal's electronic permittivity, and is half way between at 0.4 Å.", "Only its likeliest places were calculated, so a lower one may have been missed. Only the nearest neighbours are listed, so longer bonds may be left out.", "In our tests on nine oxides of Zn, Cd or main-group metals, DD-RSH-CAM's gap was always wider than the measured one, by 0.7 eV on average. So this gap may be too wide, and levels may lie nearer one edge or both than is given.", "The remaining notes are on the crystal's structure and ground state.", "The gap in r²SCAN is typically 20 to 30% too narrow, by our tests."], "caution": "Some of these results are doubtful; see the notes after them.", "structure": {"cell": {"a": 13.221, "b": 7.651, "c": 11.681, "beta": 111.69}, "sites": [["Ba", "4c", 0.25, 0.25, 0], ["Ba", "8f", 0.0869, 0.2404, 0.4993], ["Ge", "4e", 0, 0.8319, 0.25], ["Ge", "8f", 0.1243, 0.4577, 0.2468], ["O", "4e", 0, 0.3635, 0.25], ["O", "8f", 0.0479, 0.069, 0.8919], ["O", "8f", 0.1093, 0.3078, 0.7484], ["O", "8f", 0.1253, 0.409, 0.1037], ["O", "8f", 0.2212, 0.4085, 0.3885]], "relaxed_in": "r²SCAN", "starting_structure": "a calculated one from the Alexandria database"}, "values": {"host_band_gap_eV": 7.74, "stable_charges": [1, -1], "transition_levels": [{"charges": "+1/-1", "above_valence_band_eV": 5.9, "below_conduction_band_eV": 1.84}]}, "ground_state": {"method": "r²SCAN", "program": "our DFT code", "energy_above_hull_meV_per_atom": 0, "magnetic_order": "none"}, "notes_on_the_results": {"notes": ["As the Fermi level rises through the gap, the defect's charge goes from +1 to −1. (+1/−1) lies 5.90 eV above the valence-band top and 1.84 eV below the conduction-band bottom. It takes more than one electron at once (negative U), and there the charge 0 lies 1.32 eV higher.", "Counting from the valence-band top, the study from r²SCAN's energies, in HSE06's gap of 5.4 eV, has (+1/−1) at 3.97 eV. That puts (+1/−1) 1.44 eV below HSE06's conduction-band bottom.", "At a charge of +1, it has 1 O at 1.00 Å, and one O atom has moved 0.8 Å towards it. At a charge of −1, it has 1 Ge at 1.65 Å.", "At a charge of −1, DD-RSH-CAM leaves a force of 1.0 eV/Å, net of any in the perfect cell, on an atom, so that state might gain up to some tenths of an eV by relaxing."]}, "run_times": {"this_property": ["Our DFT code, r²SCAN DFPT permittivity and Born charges with their ground state (30 atoms, 18 k-points, further k-points of its own for the field's response): 48 s on 16 vCPUs (AMD EPYC).", "Our DFT code, RPA@r²SCAN dielectric matrix at one q-point with its ground state (30 atoms, 1 k-point, 2,290 empty bands, 100 eV screening cutoff): 57 s on 16 vCPUs (AMD EPYC).", "Our DFT code, DD-RSH-CAM single point (30 atoms, 15 k-points): 5.1 min on 16 vCPUs (Intel Xeon).", "Our DFT code, DD-RSH-CAM's screened stand-in single point with band energies (30 atoms, 15 k-points, bands at 1 k-point): 11 min on 16 vCPUs (Intel Xeon).", "Our DFT code, r²SCAN single point (30 atoms, 18 k-points): 13 s on 4 vCPUs (AMD EPYC).", "Our DFT code, HSE06 single point with band energies (30 atoms, 15 k-points, bands at 1 k-point): 3.1 min on 16 vCPUs (AMD EPYC).", "Our DFT code, r²SCAN single point with band energies (30 atoms, 42 k-points, bands at 4 k-points): 9 s on 16 vCPUs (AMD EPYC).", "Our DFT code, r²SCAN DFPT Γ-point phonons, permittivity and Born charges with their ground state (30 atoms, 18 k-points, further k-points of its own for the field's response): 1.8 min on 16 vCPUs (AMD EPYC).", "pydefect, finite-size charge corrections, 17 runs: 2 to 4 s each on 4 vCPUs (AMD EPYC), summing to 46 s.", "Its runs, timed or not, include those on the perfect crystal, and the semilocal search for the defect's structures."]}}